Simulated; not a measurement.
{"formula": "CaGeBr", "space_group": "R-3m", "property": "band gap", "method": {"name": "HSE06, without phonons or spin–orbit coupling, but for the values that name the coupling", "program": "dft", "known_error": "In our tests on 27 semiconductors to which it gave under 1 eV, HSE06 missed the measured gap by 0.2 eV on average."}, "notes": ["Coordinates of k are in the reciprocal axes of the conventional cell."], "values": {"band_gap_eV": 0.79, "gap_type": "indirect", "valence_top_at": "zone-boundary point k = (0, 0, 1.5)", "conduction_bottom_at": "zone-boundary point k = (0, 0.5, 1)", "least_direct_gap_eV": 0.83, "least_direct_gap_at": "zone-boundary point k = (0, 0, 1.5)", "band_gap_with_spin_orbit_eV": 0.78}, "structure": {"cell": {"a": 4.059, "c": 34.029}, "sites": [["Ca", "6c", 0, 0, 0.0721], ["Ge", "6c", 0, 0, 0.3486], ["Br", "6c", 0, 0, 0.2133]], "relaxed_in": "r²SCAN+rVV10", "starting_structure": "a calculated one from the Alexandria database"}, "ground_state": {"method": "r²SCAN+rVV10", "program": "dft", "energy_above_hull_meV_per_atom": 34, "band_gap_eV": 0.52, "magnetic_order": "none"}, "notes_on_the_results": {"notes": ["The gap with spin–orbit coupling is HSE06's, less the 0.01 eV that the coupling takes from the gap in r²SCAN on this structure."]}, "run_times": {"this_property": ["HSE06 single point with band energies (6 atoms, 100 k-points, bands at 2 k-points): 24 s on 16 vCPUs (Intel Xeon).", "r²SCAN single point, 2 runs (6 atoms): 6 s (100 k-points) and 8 s (338 k-points) on 4 vCPUs (Intel Xeon).", "r²SCAN single point with band energies, 2 runs (6 atoms, 169 k-points): 8 s (bands at 3 k-points) and 14 s (bands at 88 k-points) on 4 vCPUs (Intel Xeon).", "r²SCAN+SOC single point with band energies (6 atoms, 100 k-points, with a search for the band edges over many further k-points): 11 s on 16 vCPUs (Intel Xeon).", "Together these used 12 vCPU-minutes.", "Of these, the runs added for a study of the band edges with spin–orbit coupling (methods run: r²SCAN, r²SCAN+SOC) used 5.3 vCPU-minutes.", "A calculation may also rest on runs that weren't added for it."]}}